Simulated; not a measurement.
{"formula": "YBi2O4Te", "space_group": "P4/mmm", "property": "electric field gradients and quadrupole couplings", "method": {"name": "r²SCAN", "program": "dft", "known_error": "In our tests on 74 crystals, 83 quadrupole couplings of various elements lay typically 10% from the measured ones, and within 25% four times in five, though small ones can be far off."}, "notes": ["The gradients are for atoms at rest. Vzz is the tensor's principal value of largest size. A coupling is the size of eQVzz/h, for the isotope's tabulated quadrupole moment Q (Stone, IAEA, INDC(NDS)-0833, 2021, and for Bi arXiv:2503.19488). The gradients are calculated with harder PAW data than usual, which can change the gradients at elements other than Bi by about a tenth.", "Spin–orbit coupling is left out, which can move the gradients at and beside Bi and Te. In our tests it moved some heavy elements' by next to nothing, and Bi's in Bi₂Se₃ by over half."], "caution": "Some of these results are doubtful; see the notes after them.", "structure": {"cell": {"a": 3.846, "c": 10.193}, "sites": [["Y", "1a", 0, 0, 0], ["Bi", "2h", 0.5, 0.5, 0.2453], ["O", "4i", 0, 0.5, 0.1358], ["Te", "1b", 0, 0, 0.5]], "relaxed_in": "r²SCAN", "starting_structure": "a calculated one from the Alexandria database"}, "values": {"sites": {"Y": {"Vzz_1e21_V_per_m2": -2.65, "asymmetry": 0.0}, "Bi": {"Vzz_1e21_V_per_m2": -25.7, "asymmetry": 0.0, "Vzz_axis": "along c", "isotope": "209Bi", "quadrupole_coupling_size_MHz": 262, "highest_NQR_line_MHz": 43.7}, "O": {"Vzz_1e21_V_per_m2": -6.33, "asymmetry": 0.94, "isotope": "17O", "quadrupole_coupling_size_MHz": 3.92, "highest_NQR_line_MHz": 1.05}, "Te": {"Vzz_1e21_V_per_m2": -44.8, "asymmetry": 0.0}}}, "ground_state": {"method": "r²SCAN", "program": "dft", "energy_above_hull_meV_per_atom": 6, "magnetic_order": "none"}, "notes_on_the_results": {"notes": ["By Löwdin's projections, Bi's p orbital along the axis of Vzz holds 0.71 electrons, and the two across it 0.56 each on average. These counts move charge from anions to cations, so they compare only between sites with like neighbours, and to about 0.03 electron. In our tests an imbalance of under 0.2 electron followed the gradient poorly.", "At Y, O and Te, a coarser mesh of k-points may change the gradient by up to a quarter, or by 0.04 × 10²¹ V/m² where it is small.", "Where the asymmetry is near 1, Vzz's sign and axis say little."]}, "run_times": {"this_property": ["r²SCAN single point with electric field gradients (8 atoms, 2,700 k-points, 800 eV cutoff): 22 s on 16 vCPUs (AMD EPYC).", "r²SCAN single point with electric field gradients (8 atoms, 1,296 k-points, 800 eV cutoff): 33 s on 4 vCPUs (AMD EPYC).", "r²SCAN single point (8 atoms, 588 k-points): 13 s on 4 vCPUs (AMD EPYC).", "Together these used 8.9 vCPU-minutes."]}}